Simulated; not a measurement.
{"formula": "LaAu2InSn", "space_group": "P4/nmm", "property": "Mössbauer parameters", "of": {"nucleus": "119Sn"}, "method": {"name": "r²SCAN", "program": "dft", "known_error": "In our tests its isomer shifts missed 27 measured ones by 0.12 mm/s on average, and its splittings were typically a quarter off, and too large for tin(II)."}, "notes": ["The parameters are for atoms at rest. The splitting has the sign of eQVzz, for the excited nucleus's tabulated quadrupole moment Q of −132 mb (Stone, IAEA, INDC(NDS)-0833, 2021).", "The isomer shift is against CaSnO₃ or SnO₂, from the density at the nucleus by a straight line that is fitted to measured shifts. How well it ranks similar crystals hasn't been tested.", "Spin–orbit coupling is left out, which can move the gradients at and beside Au, In and Sn. In our tests it moved some heavy elements' by next to nothing, and Bi's in Bi₂Se₃ by over half."], "values": {"sites": {"Sn": {"isomer_shift_mm_per_s": 1.72, "quadrupole_splitting_mm_per_s": -0.26, "Vzz_1e21_V_per_m2": 3.12, "asymmetry": 0, "Vzz_axis": "along c (towards a neighbouring Au)"}}}, "structure": {"origin_choice": 2, "cell": {"a": 4.612, "c": 11.358}, "sites": [["La", "2c", 0.25, 0.25, 0.2366], ["Au", "2a", 0.75, 0.25, 0], ["Au", "2c", 0.25, 0.25, 0.6357], ["In", "2b", 0.75, 0.25, 0.5], ["Sn", "2c", 0.25, 0.25, 0.8676]], "relaxed_in": "r²SCAN", "starting_structure": "a guess, made by putting other elements into a known structure and scaling its cell"}, "ground_state": {"method": "r²SCAN", "program": "dft", "energy_above_hull_meV_per_atom": 0, "magnetic_order": "none"}, "notes_on_the_results": {"notes": ["By Löwdin's projections, Sn's valence shell holds 1.47 s and 3.14 p electrons, of which the p orbital along the axis of Vzz holds 1.01 electrons, and the two across it 1.06 each on average. These counts move charge from anions to cations, so they compare only between sites with like neighbours, and to about 0.03 electron. So small an imbalance says little about the gradient. In a few test crystals an s electron was worth about +3.6 mm/s of shift, and a p electron −0.4."]}, "run_times": {"this_property": ["r²SCAN single point with electric field gradients, 2 runs (10 atoms): 8 s (768 k-points) and 11 s (1,620 k-points) on 16 vCPUs (AMD EPYC).", "r²SCAN single point (10 atoms, 384 k-points): 41 s on 4 vCPUs (Intel Xeon).", "Together these used 7.8 vCPU-minutes."]}}